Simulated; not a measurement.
{"series": "Scattering at Cu(100), under a thin layer or a sheet", "what_changes": "the layer", "about": "These values are gathered from the members' own records, and the series may have further members that aren't given here. A pair of members is compared in the methods that have both. The methods disagree on it if two put it in opposite orders, each by more than any stated margin, and it's otherwise too close to tell if one is within that margin. Signs are counted likewise. A percentage is null where the mean size is within the margin. Agreement between methods doesn't show that they're right.", "quantities": [{"quantity": "drift_lost", "methods_and_checks": ["Plane-wave PAW DFT in the DFT code gave the probabilities with which the face reflects each Bloch state at the Fermi level of a half-infinite crystal into each other one. Boltzmann's equation then gave what that costs a current along the face, with the crystal's own band velocities and one mean free path for all states. Nothing is fitted. Structures were relaxed in r²SCAN (with rVV10 under a sheet), in cells about 1 nm wide, but for steps and ordered layers. A learned potential first relaxed any defects and roughness, and annealed or melted any cover that was laid at random, which may have ordered. All methods share those structures. Faces and their endings were chosen by their geometry, and not by their energies. drift_lost is 0 for a face that keeps every electron's velocity along it, and 1 for a diffuse one, and it passes 1 where electrons are turned back. One minus it is the specularity that gives a thick film the same resistivity under Fuchs' boundary condition on this crystal's own Fermi surface. That isn't the one that the free-electron formula would fit, nor the share that keeps its wavevector. The added resistivity times the thickness is for one such face on a film that is much thicker than the mean free path, and doesn't depend on that path. Both are means over the current's directions in the face, unless one is named. A point defect's cross-section is the rise in drift_lost over the flat bare face's, times the area for each defect. The atoms are frozen. Left out are roughness on scales beyond the cell, any conduction by surface states or by a covering layer itself, collisions while an electron lingers at the face, and a thin film's own quantised bands. This method missed its lab check. The main method differed from 14 measured rises in resistivity of thin single-crystal films, of 6 elemental metals, by a factor of 1.8 on average (all too low), with a guessed roughness or cover and the other face diffuse. In the one magnet it was over fourfold too low. It differed from 12 measured effects of covering or roughening a face by a factor of 2.0 on average, and on differences between one metal's covers did hardly better than predicting none. Nearly all of those measurements are from one laboratory. No compound has a firm check. Earlier calculations of scattering at faces missed too. For adsorbates in eight small cells, a cutoff of 570 eV, a thicker slab and a denser self-consistent mesh each moved drift_lost by at most 1.5%, four times the summed k-points by at most 3% (but one bare face's by 7%), and a deeper and finer relaxation by at most 6%. Cells 1.5 times as wide moved it by at most 3% for four rough faces and by +13% for an oxidised one, and raised four lone adsorbates' cross-sections by 0 to 23%. A smearing of 0.2 eV can itself change a face's reflections. Quantum wave packets, in tight-binding models fitted to DFT, were run on wide unrelaxed films 4 to 10 nm thick, with a lifetime of 15 fs. Their rise over the bulk's resistivity was the following multiple of this model's for the same finite film: 1.07 to 1.4 for rough Cu(111) and Cu(100), 1.4 to 1.6 for rough Rh(111), 1.6 to 2.4 for rough Mo(100), 0.8 to 0.9 for flat Cu(111), 1.2 to 1.3 for flat Rh(111), and 1.6 to 1.9 for flat Mo(100). On flat Cu(100) they gave a rise of 2 to 4%, where this model gives under 0.5%."], "members": [{"member": "flat and bare", "r²SCAN": 0.006, "PBEsol": 0.006, "LAK": 0.007}, {"member": "a thin quenched layer of Al", "note": "So thin a metal can crystallise as it cools, and its scattering then hangs on how its count of atoms fits the cell. Here each sample formed planes, of 12+15 or 13+14 atoms. Its two samples' drift_lost differs by 0.11.", "r²SCAN": 0.387, "PBEsol": 0.363, "LAK": 0.399}, {"member": "a thin quenched layer of Al2O3", "note": "Its two samples' drift_lost differs by 0.07.", "r²SCAN": 0.501, "PBEsol": 0.489, "LAK": 0.512}, {"member": "a thin quenched layer of Co"}, {"member": "a thin quenched layer of Cu2O", "r²SCAN": 0.765, "PBEsol": 0.758, "LAK": 0.772}, {"member": "a thin quenched layer of Ni"}, {"member": "a thin quenched layer of Ru", "note": "So thin a metal can crystallise as it cools, and its scattering then hangs on how its count of atoms fits the cell. Here each sample formed planes, of 15+16 or 15+1+15 atoms.", "r²SCAN": 0.923, "PBEsol": 0.919, "LAK": 0.924}, {"member": "a thin quenched layer of Si3N4"}, {"member": "a thin quenched layer of SiC", "r²SCAN": 0.971, "PBEsol": 0.966, "LAK": 0.969}, {"member": "a thin quenched layer of SiO2", "note": "Its two samples' drift_lost differs by 0.07.", "r²SCAN": 0.503, "PBEsol": 0.504, "LAK": 0.504}, {"member": "a thin quenched layer of SiO2 with about 4 more O atoms on each nm²", "note": "Its two samples' drift_lost differs by 0.16.", "r²SCAN": 0.475, "PBEsol": 0.469, "LAK": 0.483}, {"member": "a thin quenched layer of SiOCH"}, {"member": "a thin quenched layer of Ta", "note": "So thin a metal can crystallise as it cools, and its scattering then hangs on how its count of atoms fits the cell. Here one sample formed planes, of 12+12+3 atoms. Its two samples' drift_lost differs by 0.08.", "r²SCAN": 0.992, "PBEsol": 0.983, "LAK": 1.001}, {"member": "a thin quenched layer of TaN", "r²SCAN": 1.022, "PBEsol": 1.017, "LAK": 1.022}, {"member": "a thin quenched layer of Ti"}, {"member": "a thin quenched layer of TiN", "note": "So thin a layer of TiN can crystallise as it cools, and its scattering then hangs on how its count of atoms fits the cell. Here each sample formed planes, of 21+25 atoms. Sample 1 of the layer is at least partly crystalline: in its most ordered slice of 16 heavy atoms, the strongest Bragg peak off the normal is 0.97 of the way from that of random places to a lattice's. Sample 2 of the layer is at least partly crystalline: in its most ordered slice of 16 heavy atoms, the strongest Bragg peak off the normal is 0.96 of the way from that of random places to a lattice's.", "r²SCAN": 0.963, "PBEsol": 0.94, "LAK": 0.98}]}]}